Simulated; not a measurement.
{"material": "amorphous SiO₂/largely crystalline HfO₂ with an oxide layer of 50% Ge and 50% Zr", "family": "dipole layers between amorphous silica and largely crystalline hafnia", "design": {"dopant": "Ge", "codopant": "Zr", "share": 50}, "added_cations_1e14_per_cm2": {"Ge": 3.63, "Zr": 3.63}, "method": "Learned potentials made this structure. NEP89 quenched the two films, and PET-MAD relaxed them, and then, with every mass set to 25 u, melted the middle of the stack at 5000 K, held it at 3200 K for 4.5 ps, cooled it to 1400 K in 9 ps and then to 100 K, and relaxed it. r²SCAN at 500 eV (PAW, Γ point, dipole correction) then relaxed it for up to 12 steps, towards 0.12 eV/Å. Atoms tagged 0 stayed where the potentials put them, and those tagged 2 moved as one body. The undoped stacks' and crystalline oxides' values were calculated beforehand in the DFT code, with the same PAW files. A threshold shift is the vacuum step of a blank, which is the same stack with a layer of HfO₂, less this stack's.", "check_against_measurements": "This method missed its check: for six elements, differences between mean shifts were 0.32 V off, where 0.25 was allowed and predicting no change gives 0.44. That supports a large change's direction, and not its size. The other quantities are unchecked. No measured shift was compared for Ge. No measured shift was compared for Zr.", "limits": "There is no silicon channel, gate metal or fixed charge, and the layer was put at the interface by hand. The potentials have no explicit long-range electrostatics. PET-MAD's energies favour large dipoles more than r²SCAN's do, so it probably exaggerates differences between layers. The slab's free faces can set its gap. The melt's height is fixed by an assumed volume for each oxide, which the added thickness mostly repeats.", "note": "This is one small glass. Its step scatters from glass to glass by 0.6 to 1.2 V, depending on the layer, so only the mean of many is a prediction. A state's shares are as the DFT code divides it among the atoms, and another division would give other shares.", "zero_of_the_shifts": "The blank only adds HfO₂ to HfO₂, which should shift nothing, yet its vacuum step lies 0.26 ± 0.05 V from that of the stack with no layer, for an unknown cause. So the zero of these shifts is unsure by about that much, and those from the blank were mostly more negative than the measured ones. This layer's mean shift is negative from the blank and positive from the stack with no layer, so the calculation doesn't show which way it moves a threshold.", "threshold_shift_of_all_cells_V": {"mean": -0.046, "standard_error": 0.062, "cells": 127, "mean_from_the_stack_with_no_layer": 0.218}, "r2SCAN": {"vacuum_step_hafnia_less_silica_eV": -1.785, "slab_gap_eV": 4.272, "highest_filled_state_shares": {"O": 0.95, "Si": 0.01, "Hf": 0.02, "Zr": 0.01, "Ge": 0.01}, "lowest_empty_state_shares": {"O": 0.39, "Si": 0.0, "Hf": 0.6, "Zr": 0.01, "Ge": 0.0}, "threshold_shift_V": -0.037, "largest_force_left_eV_per_angstrom": 0.105, "dopants": {"Ge": {"effective_coordination_number": 4.12, "oxygen_bond_angstrom": 1.767, "share_of_its_oxygens_on_Si": 0.24, "share_of_its_oxygens_on_Hf": 0.47}, "Zr": {"effective_coordination_number": 5.13, "oxygen_bond_angstrom": 2.07, "share_of_its_oxygens_on_Si": 0.29, "share_of_its_oxygens_on_Hf": 0.35}}, "Si_O_Si_bridges": 41, "oxygens_on_one_Si": 14, "O_O_bonds": 0}, "structure_from_the_learned_potentials": {"cell_angstrom": [10.5, 10.5, 29.0], "elements": "O O Si O O O O O O Si Si Si Si O O Si O Si O O O Si Si O O Si O O Si O O O O Si O Si Si O O Si O O O O O O O O Si O O O Si O O O O Si Si Si Si O Si Si O O O O O Si O O Hf O O Hf O Hf Hf O O O Hf Hf O O Hf O Hf O Hf O O O Hf O Hf O O O O O Hf O O O O O O O O O O O O O O O O Hf O O Hf Hf O O O Hf O O Hf Hf O O O Hf O O Hf Hf O Hf Hf Hf Zr O O O O O Zr Ge Ge O Zr Ge Zr O O O O O Ge O O O O O", "tags": "110010010100100011101110111010101001111001101001011001010110000100111010212121212121211122222212111112212222111211112111111211222211222212212122111111111111111111111111", "positions_angstrom": [[8.548, 1.13, 11.507], [4.238, 8.405, 9.854], [0.344, 5.976, 6.146], [9.718, 9.804, 5.335], [5.723, 2.266, 10.275], [4.152, 6.838, 7.833], [7.251, 0.693, 5.219], [7.877, 3.785, 11.157], [0.529, 8.757, 7.454], [5.485, 0.705, 10.582], [0.458, 9.596, 8.826], [3.5, 6.407, 6.406], [0.364, 4.577, 12.726], [6.832, 5.11, 6.696], [0.654, 3.058, 7.878], [5.507, 4.121, 6.565], [6.626, 10.392, 9.714], [9.346, 10.205, 11.316], [8.032, 5.584, 9.122], [6.113, 8.684, 7.839], [1.765, 2.119, 10.214], [5.083, 3.64, 9.698], [7.369, 5.209, 10.567], [4.323, 5.068, 5.949], [0.331, 0.042, 11.922], [3.138, 9.452, 10.468], [1.493, 4.44, 11.583], [5.189, 3.599, 8.073], [0.584, 2.093, 9.147], [5.562, 2.706, 5.693], [2.682, 6.593, 13.562], [8.28, 10.356, 7.422], [4.499, 1.529, 14.378], [6.818, 10.139, 8.106], [4.544, 0.043, 5.303], [1.339, 9.702, 12.87], [2.432, 3.178, 11.228], [3.934, 0.354, 10.193], [9.647, 9.548, 9.821], [5.759, 1.071, 5.856], [3.595, 9.379, 7.453], [10.274, 6.072, 12.539], [5.814, 4.966, 10.247], [9.48, 6.137, 7.076], [9.783, 2.611, 9.922], [8.721, 3.647, 7.427], [3.735, 7.748, 5.444], [1.764, 9.184, 9.67], [0.486, 8.895, 5.819], [5.54, 0.33, 12.159], [7.58, 6.348, 11.695], [1.92, 6.02, 6.624], [4.563, 8.34, 8.257], [9.915, 3.257, 12.577], [1.916, 9.595, 5.375], [3.632, 3.775, 10.36], [0.292, 7.362, 5.25], [5.519, 0.41, 13.772], [10.104, 1.709, 19.058], [8.717, 0.44, 5.951], [3.476, 9.358, 5.825], [0.119, 4.393, 5.668], [10.071, 3.192, 6.662], [9.018, 2.675, 11.332], [9.642, 1.796, 5.949], [0.574, 0.648, 8.45], [2.702, 9.33, 12.036], [2.697, 2.433, 12.638], [1.04, 2.246, 18.377], [8.234, 5.179, 7.563], [8.537, 9.104, 12.142], [5.866, 0.78, 7.452], [6.725, 5.866, 22.254], [2.164, 2.355, 15.715], [4.976, 6.98, 21.963], [5.627, 3.982, 16.329], [6.724, 4.493, 23.726], [4.946, 4.144, 19.614], [1.478, 3.202, 23.354], [1.381, 8.416, 15.797], [3.227, 4.493, 23.725], [6.78, 0.323, 20.014], [8.476, 8.453, 23.35], [3.138, 1.402, 18.52], [1.479, 9.708, 21.767], [3.48, 8.217, 19.814], [8.251, 4.549, 19.658], [6.766, 2.395, 16.386], [3.225, 5.866, 22.252], [3.225, 9.743, 23.726], [10.226, 0.62, 22.25], [10.226, 4.496, 23.727], [3.226, 2.052, 23.781], [6.726, 7.302, 23.779], [3.359, 6.63, 18.239], [1.477, 4.457, 21.77], [10.177, 7.001, 18.479], [10.28, 5.598, 20.057], [7.064, 8.36, 19.395], [9.729, 3.756, 16.397], [1.822, 4.82, 18.086], [8.474, 4.458, 21.771], [8.476, 3.202, 23.354], [10.196, 8.394, 20.039], [10.226, 2.054, 23.778], [3.225, 7.302, 23.777], [4.976, 1.731, 21.964], [10.226, 7.305, 23.778], [4.349, 4.264, 14.824], [8.566, 5.732, 18.037], [4.817, 8.027, 17.661], [8.474, 9.707, 21.766], [8.814, 1.055, 18.32], [4.726, 2.672, 17.96], [2.655, 6.005, 16.122], [3.071, 0.318, 20.167], [8.475, 6.982, 21.963], [3.321, 5.552, 20.048], [6.59, 5.501, 20.186], [6.553, 1.4, 18.026], [1.785, 10.334, 18.0], [6.882, 3.14, 19.225], [1.686, 9.202, 19.746], [6.726, 0.617, 22.254], [9.146, 6.363, 14.742], [10.407, 0.48, 20.101], [10.225, 9.746, 23.72], [1.477, 8.452, 23.35], [4.976, 9.704, 21.769], [1.477, 1.734, 21.963], [8.559, 9.618, 19.549], [1.378, 3.987, 19.764], [4.977, 4.455, 21.768], [6.727, 2.052, 23.78], [6.726, 9.743, 23.725], [4.976, 8.45, 23.352], [7.647, 8.562, 14.835], [8.476, 1.733, 21.962], [3.226, 0.617, 22.254], [5.825, 8.423, 15.894], [1.476, 6.982, 21.962], [5.256, 9.208, 19.537], [10.225, 5.868, 22.254], [4.977, 3.201, 23.352], [0.942, 6.854, 14.629], [9.587, 0.25, 15.367], [1.566, 7.573, 18.425], [4.825, 0.202, 18.228], [7.16, 5.093, 15.941], [4.859, 5.198, 17.892], [8.686, 7.332, 12.986], [8.874, 5.326, 16.199], [3.767, 5.911, 14.707], [0.43, 8.447, 13.396], [1.171, 4.084, 16.278], [7.944, 10.287, 15.27], [0.438, 9.846, 16.517], [5.023, 9.578, 14.566], [7.049, 0.786, 14.167], [1.834, 0.158, 14.141], [9.562, 8.867, 17.682], [0.098, 6.128, 16.594], [2.773, 1.676, 14.202], [9.845, 3.114, 19.827], [3.145, 2.961, 19.883], [6.984, 10.139, 16.794], [5.202, 6.818, 15.03], [0.947, 4.623, 14.284]]}, "structure_after_r2SCAN": {"cell_angstrom": [10.5, 10.5, 29.0], "elements": "O O Si O O O O O O Si Si Si Si O O Si O Si O O O Si Si O O Si O O Si O O O O Si O Si Si O O Si O O O O O O O O Si O O O Si O O O O Si Si Si Si O Si Si O O O O O Si O O Hf O O Hf O Hf Hf O O O Hf Hf O O Hf O Hf O Hf O O O Hf O Hf O O O O O Hf O O O O O O O O O O O O O O O O Hf O O Hf Hf O O O Hf O O Hf Hf O O O Hf O O Hf Hf O Hf Hf Hf Zr O O O O O Zr Ge Ge O Zr Ge Zr O O O O O Ge O O O O O", "tags": "110010010100100011101110111010101001111001101001011001010110000100111010212121212121211122222212111112212222111211112111111211222211222212212122111111111111111111111111", "positions_angstrom": [[8.617, 1.081, 11.485], [4.266, 8.392, 9.85], [0.344, 5.976, 6.146], [9.718, 9.804, 5.335], [5.833, 2.243, 10.262], [4.152, 6.838, 7.833], [7.251, 0.693, 5.219], [7.949, 3.735, 11.152], [0.529, 8.757, 7.454], [5.569, 0.684, 10.551], [0.458, 9.596, 8.826], [3.5, 6.407, 6.406], [0.499, 4.42, 12.675], [6.832, 5.11, 6.696], [0.654, 3.058, 7.878], [5.507, 4.121, 6.565], [6.705, 10.37, 9.704], [9.431, 10.17, 11.333], [8.08, 5.564, 9.129], [6.113, 8.684, 7.839], [1.895, 1.992, 10.125], [5.176, 3.614, 9.691], [7.456, 5.17, 10.58], [4.323, 5.068, 5.949], [0.417, 0.017, 11.952], [3.189, 9.47, 10.418], [1.58, 4.203, 11.523], [5.189, 3.599, 8.073], [0.65, 2.081, 9.133], [5.562, 2.706, 5.693], [3.008, 6.357, 13.343], [8.28, 10.356, 7.422], [4.794, 1.317, 14.355], [6.818, 10.139, 8.106], [4.544, 0.043, 5.303], [1.455, 9.642, 12.828], [2.572, 3.005, 11.165], [4.019, 0.355, 10.151], [9.683, 9.519, 9.839], [5.759, 1.071, 5.856], [3.595, 9.379, 7.453], [10.519, 5.948, 12.454], [5.894, 4.931, 10.282], [9.48, 6.137, 7.076], [9.907, 2.616, 9.976], [8.721, 3.647, 7.427], [3.735, 7.748, 5.444], [1.795, 9.224, 9.658], [0.486, 8.895, 5.819], [5.662, 0.228, 12.094], [7.754, 6.286, 11.706], [1.92, 6.02, 6.624], [4.563, 8.34, 8.257], [9.953, 3.177, 12.617], [1.916, 9.595, 5.375], [3.728, 3.713, 10.343], [0.292, 7.362, 5.25], [5.797, 0.209, 13.688], [10.592, 1.506, 18.817], [8.717, 0.44, 5.951], [3.476, 9.358, 5.825], [0.119, 4.393, 5.668], [10.071, 3.192, 6.662], [9.082, 2.626, 11.343], [9.642, 1.796, 5.949], [0.574, 0.648, 8.45], [2.814, 9.331, 11.994], [2.942, 2.215, 12.534], [1.527, 2.051, 18.157], [8.234, 5.179, 7.563], [8.691, 9.042, 12.172], [5.866, 0.78, 7.452], [7.25, 5.634, 22.003], [2.565, 2.207, 15.626], [5.501, 6.747, 21.712], [6.031, 3.708, 16.053], [7.249, 4.261, 23.475], [5.462, 3.92, 19.358], [2.003, 2.97, 23.103], [1.876, 8.211, 15.589], [3.752, 4.261, 23.474], [7.292, 0.111, 19.77], [9.002, 8.22, 23.099], [3.636, 1.182, 18.265], [2.004, 9.476, 21.516], [3.979, 8.006, 19.602], [8.763, 4.344, 19.407], [7.217, 2.147, 16.114], [3.75, 5.634, 22.0], [3.751, 9.511, 23.475], [10.751, 0.387, 21.999], [10.751, 4.264, 23.476], [3.752, 1.82, 23.53], [7.252, 7.07, 23.528], [3.842, 6.397, 18.035], [2.003, 4.225, 21.519], [10.684, 6.826, 18.25], [10.784, 5.382, 19.812], [7.577, 8.146, 19.186], [10.122, 3.591, 16.368], [2.298, 4.658, 17.918], [9.0, 4.225, 21.52], [9.002, 2.97, 23.103], [10.7, 8.195, 19.804], [10.751, 1.822, 23.527], [3.75, 7.07, 23.526], [5.501, 1.499, 21.712], [10.751, 7.073, 23.527], [4.781, 4.039, 14.519], [9.004, 5.63, 17.838], [5.314, 7.77, 17.482], [9.0, 9.475, 21.515], [9.308, 0.863, 18.072], [5.23, 2.437, 17.71], [3.09, 5.736, 15.888], [3.57, 0.105, 19.916], [9.001, 6.75, 21.711], [3.864, 5.334, 19.826], [7.102, 5.272, 19.942], [7.038, 1.187, 17.773], [2.288, 10.13, 17.73], [7.396, 2.945, 18.948], [2.194, 8.998, 19.488], [7.251, 0.384, 22.002], [9.5, 6.218, 14.668], [10.916, 0.275, 19.848], [10.75, 9.513, 23.469], [2.002, 8.22, 23.099], [5.501, 9.472, 21.518], [2.003, 1.502, 21.712], [9.063, 9.411, 19.278], [1.867, 3.742, 19.545], [5.502, 4.223, 21.517], [7.252, 1.82, 23.528], [7.252, 9.511, 23.474], [5.502, 8.218, 23.101], [8.007, 8.332, 14.678], [9.001, 1.501, 21.711], [3.751, 0.384, 22.003], [6.209, 8.161, 15.693], [2.001, 6.75, 21.71], [5.763, 8.985, 19.308], [10.75, 5.636, 22.003], [5.502, 2.969, 23.101], [1.316, 6.667, 14.445], [9.954, 0.019, 15.138], [2.077, 7.374, 18.189], [5.312, -0.022, 18.007], [7.553, 4.854, 15.784], [5.303, 4.942, 17.63], [8.952, 7.241, 12.942], [9.258, 5.144, 16.061], [4.156, 5.673, 14.438], [0.629, 8.327, 13.325], [1.565, 3.936, 16.151], [8.315, 10.072, 15.08], [0.942, 9.692, 16.216], [5.333, 9.365, 14.464], [7.351, 0.528, 14.0], [2.027, 0.049, 14.126], [10.089, 8.692, 17.442], [0.574, 5.933, 16.396], [3.085, 1.515, 14.107], [10.331, 2.893, 19.612], [3.657, 2.745, 19.622], [7.435, 9.898, 16.629], [5.575, 6.615, 14.755], [1.208, 4.437, 14.166]]}, "run_times": ["melt and quench of 2 cells with the learned potential PET-MAD, 64 runs (168 atoms): 2,109 to 6,136 s each on 4 vCPUs (AMD EPYC, Intel Xeon).", "r²SCAN relaxation, 128 runs (168 atoms): 109 to 1,569 s each on 16 vCPUs (AMD EPYC, Intel Xeon).", "HSE06 single point, 4 runs (168 atoms): 424 to 1,477 s each on 16 vCPUs (AMD EPYC, Intel Xeon)."]}